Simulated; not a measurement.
{"formula": "InAl7N8", "space_group": "Cm", "property": "a calculation that gave no result", "of": {"calculation": "a search for hops corrected by DFT", "settings": {"ion": "N", "by": "vacancy", "directions": 1}}, "method": {"name": "a search for hops corrected by DFT, for the crystal as relaxed in r²SCAN", "program": "UPET 0.3.1, and the DFT code"}, "notes": ["The remaining notes are on the crystal's structure and ground state.", "The gap in r²SCAN is typically 20 to 30% too narrow, by our tests."], "structure": {"cell": {"a": 10.17, "b": 6.314, "c": 7.463, "beta": 132.77}, "sites": [["In", "2a", 0, 0, 0], ["Al", "2a", 0.0872, 0, 0.6678], ["Al", "2a", 0.5007, 0, 0.0077], ["Al", "2a", 0.5767, 0, 0.6676], ["Al", "4b", 0.2497, 0.2528, 0.5039], ["Al", "4b", 0.3372, 0.2498, 0.1753], ["N", "2a", 0.2086, 0, 0.0022], ["N", "2a", 0.277, 0, 0.6696], ["N", "2a", 0.6919, 0, 0.0059], ["N", "2a", 0.7505, 0, 0.6437], ["N", "4b", 0.0273, 0.2674, 0.1858], ["N", "4b", 0.4389, 0.2528, 0.5055]], "relaxed_in": "r²SCAN", "starting_structure": "an ordered model of a disordered alloy, made by putting other elements into a structure from the Materials Project or the Crystallography Open Database and relaxing it with the learned potential PET-OMat"}, "ground_state": {"method": "r²SCAN", "program": "dft", "energy_above_hull_meV_per_atom": 46, "magnetic_order": "none"}, "notes_on_the_results": {"notes": ["No barrier is given for N by vacancies, since DFT didn't settle the saddle in 10 steps from the learned potential's structure. The search ran in the learned potential PET-MAD, in a supercell of 64 atoms that repeats every 9.8 Å, with the crystal's lattice held. The vacancy is made by removing N³⁻, against a uniform background charge. A real vacancy may take a lower charge than that. As the potential relaxes it in this supercell, without DFT, the vacancy is lowest at N5. It is as low at N4, 0.20 eV higher at N1, 1.75 eV higher at N6 and 1.77 eV higher at N2. In r²SCAN, N4 is the lowest, and N5 is 0.21 eV higher, N1 is 0.44 eV higher and N2 is 0.74 eV higher. Energies are counted from the vacancy's lowest form, and the potential's values, in the same supercell, are in brackets. Those come from structures that the potential relaxed and DFT didn't. The vacancy's hops calculated in r²SCAN are one from N5 to N2, of 3.14 Å along ⟨112⟩, with its saddle at 2.70 eV (5.34); one from N5 to N6, of 3.11 Å, at 2.81 eV (5.46); one from N5 to N1, of 2.92 Å, at 2.88 eV (3.83); one from N1 to N6, of 3.14 Å, at 2.89 eV (5.41); one from N5 to N6, of 3.07 Å, at 2.98 eV (5.23); one from N4 to N6, of 3.04 Å, at 3.08 eV (5.13); one from N4 to N5, of 2.91 Å along ⟨112⟩, at 3.45 eV (4.05); one from N5 to N5, of 2.94 Å along b, at 3.78 eV (4.29). DFT's steps broke off before they had settled the saddle at 2.98 eV, so that energy is only the last step's, and is no result. The potential's own energies, on structures that it relaxed and DFT didn't, give 5.34 eV in this supercell. Taken as they stand, DFT's give a path along b at 2.88 eV. That figure comes from a run that broke down, so it is no result. In the supercell the potential has 5.51 eV for the saddle that limits its own easiest path, and on the same structures, with no atom moved, a second potential, PET-OMat, has 5.10 eV."]}, "run_times": {"this_calculation": ["The learned potential PET-MAD, relaxations and nudged elastic bands for a vacancy's hops (63 atoms, at least 30 paths, minima and saddles relaxed again with 319 atoms): 34 min on 16 vCPUs (AMD EPYC).", "The learned potential PET-MAD, finite-difference Hessian to precondition DFT's steps, 12 runs (63 atoms): 34 to 74 s each on 4 vCPUs, summing to 9.6 min.", "r²SCAN single point, 88 runs (63 atoms, 1 k-point, charged cell): 9 to 30 s each on 4 vCPUs, summing to 18 min.", "Together these used 11 vCPU-hours."]}}